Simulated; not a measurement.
{"material": "an amorphous solid of 38.7% Si₃N₄, 61.3% AlN by moles", "nominal_atomic_percent": {"Al": 15.57, "N": 54.92, "Si": 29.51}, "how_its_cells_were_made": "The learned potential PET-MAD-S 1.6 cooled 6 melts of about 102 atoms (starting temperature 3800 to 4300 K) at 83 to 94 K/ps, with its pressure corrected to DFT's, to 45% of their starting temperature, and then to 300 K in a few ps. VASP, in r²SCAN+rVV10 without spin, then relaxed each glass's atoms and volume at 0 K. Springs kept the hot anions from pairing. So fast a quench leaves more disorder than a real glass has, and the composition may really crystallise or unmix.", "cell": "Number 4 of 6. One cell's values scatter about the glass's.", "atoms_in_the_cell": {"Al": 15, "N": 55, "Si": 30}, "structure": {"method": "A learned potential's quench, last relaxed in r²SCAN+rVV10 by our DFT code.", "cubic_cell_side_angstrom": 10.296, "positions_angstrom": {"Al": [[8.6, 4.61, 9.49], [8.91, 0.21, 6.68], [8.27, 6.89, 1.09], [4.33, 1.25, 5.04], [7.43, 1.48, 9.16], [2.71, 1.0, 0.03], [2.19, 0.2, 3.03], [1.69, 6.31, 8.51], [4.05, 8.99, 4.94], [6.18, 9.92, 7.0], [4.73, 6.04, 4.86], [0.37, 2.42, 5.35], [4.69, 1.66, 2.52], [9.13, 4.53, 3.99], [1.13, 8.89, 1.14]], "N": [[3.92, 3.54, 7.2], [0.31, 0.18, 2.44], [2.32, 2.52, 9.35], [6.5, 6.61, 1.41], [10.15, 0.51, 5.26], [3.98, 10.18, 9.48], [3.22, 6.42, 7.64], [1.64, 4.37, 7.3], [8.43, 1.24, 0.67], [7.82, 3.2, 3.33], [7.84, 4.67, 7.77], [2.74, 9.15, 1.98], [3.87, 7.48, 4.03], [8.55, 6.11, 2.93], [6.07, 9.6, 1.32], [2.91, 1.53, 1.89], [1.57, 1.87, 6.62], [7.78, 7.27, 8.33], [4.59, 8.82, 6.91], [0.47, 5.51, 4.07], [2.69, 0.04, 4.85], [8.55, 8.71, 0.45], [1.97, 9.7, 7.52], [6.51, 3.08, 6.01], [0.64, 7.3, 1.94], [6.77, 9.9, 8.92], [5.58, 6.31, 6.64], [9.37, 5.95, 0.07], [1.24, 7.81, 9.7], [1.27, 2.98, 3.89], [4.68, 4.76, 0.09], [0.54, 2.71, 1.08], [10.02, 3.68, 8.8], [8.31, 6.78, 5.95], [6.07, 5.17, 3.99], [7.47, 3.85, 0.36], [5.92, 2.53, 8.86], [6.68, 7.89, 3.86], [7.93, 10.17, 2.99], [3.68, 6.67, 1.29], [9.56, 8.35, 4.21], [9.42, 3.73, 5.88], [0.15, 6.29, 7.52], [4.76, 0.99, 6.87], [0.9, 0.1, 10.18], [1.7, 5.19, 10.19], [3.17, 5.09, 5.04], [7.57, 9.53, 5.93], [9.56, 9.1, 7.99], [4.82, 2.63, 4.02], [8.31, 1.66, 7.57], [5.06, 10.23, 3.89], [5.85, 2.3, 1.33], [5.17, 7.63, 9.42], [2.58, 4.36, 2.3]], "Si": [[10.19, 1.11, 0.96], [7.48, 2.78, 1.69], [3.7, 10.06, 7.79], [4.66, 7.25, 7.74], [6.32, 9.43, 3.13], [5.33, 2.66, 7.28], [8.01, 3.2, 6.84], [7.79, 10.0, 1.28], [5.4, 9.31, 9.99], [3.3, 7.71, 2.51], [5.17, 6.45, 0.42], [2.4, 2.87, 7.68], [7.96, 8.14, 5.0], [1.01, 3.51, 9.87], [7.17, 6.11, 7.14], [0.85, 9.26, 8.82], [9.22, 7.37, 7.33], [6.84, 6.34, 3.06], [9.52, 9.99, 3.72], [3.16, 5.1, 0.91], [5.81, 3.44, 0.0], [1.51, 0.3, 6.07], [3.12, 4.98, 6.7], [6.26, 3.47, 4.3], [10.06, 6.89, 3.37], [10.25, 4.58, 7.32], [0.57, 6.48, 0.44], [1.95, 4.65, 3.95], [8.08, 8.72, 9.1], [1.81, 2.84, 2.29]]}}, "density": {"method": "The volume that VASP's r²SCAN+rVV10 gave after the learned potential's quench.", "known_error": "It was 4% from the measured density (root mean square) in 45 oxide glasses and dense films.", "g_per_cm3": 3.07}, "thermal_conductivity": {"method": "Calculated by the harmonic theory of Allen and Feldman, in r²SCAN+rVV10 without spin, by our plane-wave PAW DFT code. That relaxed the cell's atoms again at its volume, to 0.003 eV/Å, and found its force constants by perturbation theory, at 500 eV and Γ. They were interpolated to 4×4×4 wavevectors, with the long-ranged forces of the Born charges. A mode's diffusivity sums its couplings to the others by the heat flux, and we gave that sum's delta function a Gaussian's standard deviation of 1.8 meV, which is four spacings of the lower half of the modes. The modes have Bose–Einstein statistics, and the structure is frozen at every temperature. Anharmonicity, the long free paths of sound waves, any electrons' heat and a film's interfaces are left out.", "known_error": "It usually reads low, and it failed its check on films. For about 55 bulk oxide glasses at room temperature, it gave a median 0.8 of the measured value, and 0.65 to 1.1 for eight in ten. About a quarter of those were measured as diffusivities, which we multiplied by our own heat capacities. For 19 oxide and nitride films the median was 0.8 too, but that range was 0.5 to 1.6, and it predicted the changes between one laboratory's films no better than assuming none. In–Zn and In–Ga–Zn oxides read 0.45 to 0.75, and no oxide of Hf or Zr could be checked. Other temperatures are nearly unchecked, and the cold values can be much lower still, as Si₃N₄'s was at 100 K.", "cautions": ["Some of these results are doubtful; see the notes after them."], "at_300_k_w_per_m_k": 1.5, "along_x_y_and_z_at_300_k_w_per_m_k": [1.5, 1.46, 1.54], "by_temperature_w_per_m_k": {"100 K": 0.533, "150 K": 0.879, "200 K": 1.15, "250 K": 1.35, "300 K": 1.5, "400 K": 1.7, "500 K": 1.82, "600 K": 1.89}, "notes_on_the_results": {"cautions": ["In this cell, halving or doubling the Gaussian changes the value at 100 K by 19%."]}}, "dielectric_response": {"method": "Perturbation theory in r²SCAN+rVV10 by our DFT code, on a shifted 2×2×2 mesh, with the ions' part from the harmonic modes at Γ. One soft mode can dominate that part in a cell.", "known_error": "These weren't themselves checked against measurements. In 356 oxide cells both constants were a median 2% above those of a method in VASP, whose static constant erred by about 25% against measured oxides. That one was 1.6 to 1.8 times too high for five of nine films with much La or Zr, and only 0.4 to 0.6 of the four highest measured constants, those of Nb₂O₅, SrTa₂O₆, LaLuO₃ and a bismuth borate.", "electronic_dielectric_constant": 4.21, "static_dielectric_constant": 9.87, "mean_born_charges_e": {"Al": 2.79, "N": -2.52, "Si": 3.22}}, "run_times": ["r²SCAN+rVV10 relaxation, perturbation theory with a field and Allen–Feldman sums in our DFT code (100 atoms): 384 s on 16 vCPUs (AMD EPYC)."]}